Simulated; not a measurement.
{"formula": "Ba2Bi2O7", "space_group": "Imma", "property": "point defect", "of": {"defect": "O vacancy", "site": ["O", "8h", 0, 0.0915, 0.2851]}, "method": {"name": "DD-RSH-CAM supercell at one k-point, with the atoms held where r²SCAN left them after a search in PBEsol, and corrected for its size", "program": "VASP 6.6.1, with our DFT code for the band gap and the permittivities, and pydefect 0.10.1 for the correction", "known_error": "Seven anion vacancies' levels were 0.2 eV from measured ones on average."}, "caution": "Some of these results are doubtful; see the notes after them.", "structure": {"cell": {"a": 8.011, "b": 11.038, "c": 8.175}, "sites": [["Ba", "4a", 0, 0, 0], ["Ba", "4c", 0.25, 0.25, 0.25], ["Bi", "4b", 0, 0, 0.5], ["Bi", "4d", 0.25, 0.25, 0.75], ["O", "4e", 0, 0.25, 0.8512], ["O", "8h", 0, 0.0915, 0.2851], ["O", "16j", 0.204, 0.1192, 0.5673]], "relaxed_in": "r²SCAN", "starting_structure": "a guess, made by putting other elements into another crystal's structure, and relaxing or resizing it with learned potentials"}, "values": {"stable_charges": null, "transition_levels": null}, "ground_state": {"method": "r²SCAN", "program": "our DFT code", "energy_above_hull_meV_per_atom": 0, "magnetic_order": "none"}, "notes_on_the_results": {"notes": ["Charges from +2 to 0 were calculated, in a supercell of 88 atoms whose images lie 11.4 Å apart. There, at one mean-value k-point, away from Γ, VASP relaxed seven defect structures with PBEsol, and then, with r²SCAN, the best at each charge that the defect held. A relaxation stops, often at its first step in the second functional, once it is predicted to gain under 4 meV more in the first or 8 meV in the second, and that gain is counted. One that runs out of steps may have up to 50 meV left. The size correction (after Kumagai and Oba) uses a static permittivity of 16.5 to 19.4 by axis. Of three sites it is on the one that is lowest at a charge of +2, by 0.25 and 0.63 eV in PBEsol. Its other charges were started only there, and on another site its levels may differ.", "VASP then ran DD-RSH-CAM on three of the defect's structures and on the perfect cell, with the atoms held. Those are the states that were stable in r²SCAN or might become so, and the hybrid hasn't tested any other charge. The valence-band top is the perfect cell's highest level, moved by r²SCAN's step from its k-point to the true top, and the gap of 2.3 eV is DD-RSH-CAM's by our DFT code. These values leave out spin–orbit coupling, which widens the ground state's gap by 0.03 eV. DD-RSH-CAM's share of exact exchange falls from 100% at short range to 19% at long range, which is the inverse of the crystal's electronic permittivity, and is half way between at 0.4 Å.", "Its levels in DD-RSH-CAM aren't settled, since at a charge of +1 and 0 a carrier has a wide orbital, which in so small a cell gains up to 0.3 eV too much by exchange with itself.", "Counting from the valence-band top, the study from r²SCAN's energies, in HSE06's gap of 1.4 eV, has (+2/+1) not settled; (+1/0) not settled. Not all of that study's levels are settled.", "These further numbers aren't settled. By DD-RSH-CAM's own states, at +2, +1 and 0, (+2/+1) lies 0.33 eV below the conduction-band bottom, and (+1/0) lies 0.23 eV below the conduction-band bottom. The energy of so spread an electron depends on the cell. At its one k-point, the perfect crystal's lowest empty level lies 0.44 eV above the conduction-band bottom, and the electron gains up to 0.30 eV by exchange with itself.", "The remaining notes are on the crystal's structure and ground state.", "At its size, the gap in r²SCAN is typically 20 to 40% too narrow, by our tests, and can be under half the real one."]}, "run_times": {"this_property": ["Our DFT code, r²SCAN DFPT permittivity and Born charges with their ground state (22 atoms, 4×4×4 k-mesh, further k-points of its own for the field's response): 86 s on 16 vCPUs (AMD EPYC).", "Our DFT code, RPA@r²SCAN dielectric matrix at one q-point with its ground state (22 atoms, 1 k-point, 1,508 empty bands, 150 eV screening cutoff): 50 s on 16 vCPUs (Intel Xeon).", "Our DFT code, DD-RSH-CAM single point (22 atoms, 48 k-points): 48 min on 16 vCPUs (Intel Xeon).", "Our DFT code, DD-RSH-CAM's screened stand-in single point with band energies (22 atoms, 48 k-points, bands at 3 k-points): 45 min on 16 vCPUs (Intel Xeon).", "Our DFT code, r²SCAN single point (22 atoms, 3×3×3 k-mesh): 15 s on 4 vCPUs (AMD EPYC).", "Our DFT code, HSE06 single point with band energies (22 atoms, 48 k-points, bands at 3 k-points): 19 min on 16 vCPUs (AMD EPYC).", "Our DFT code, r²SCAN single point with band energies (22 atoms, 4×4×4 k-mesh, bands at 4 k-points): 18 s on 4 vCPUs (AMD EPYC).", "Our DFT code, r²SCAN DFPT Γ-point phonons, permittivity and Born charges with their ground state (22 atoms, 4×4×4 k-mesh, further k-points of its own for the field's response): 2.5 min on 16 vCPUs (AMD EPYC).", "pydefect, finite-size charge corrections, 9 runs: 2 to 3 s each on 4 vCPUs, summing to 22 s.", "Its runs, timed or not, include those on the perfect crystal, and the semilocal search for the defect's structures."]}}